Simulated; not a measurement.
{"formula": "C2F4", "space_group": "P2_1/c", "property": "electric field gradients and quadrupole couplings", "method": {"name": "r²SCAN+rVV10", "program": "dft", "known_error": "In our tests on 74 crystals, 83 quadrupole couplings of various elements lay typically 10% from the measured ones, and within 25% four times in five, though small ones can be far off."}, "notes": ["The gradients are for atoms at rest. Vzz is the tensor's principal value of largest size. A site's number counts its element's sites in the structure's order.", "The remaining notes are on the crystal's structure and ground state.", "In a crystal of molecules, the gap in r²SCAN+rVV10 was typically 35 to 45% narrower than by G₀W₀ in our tests."], "caution": "Some of these results are doubtful; see the notes after them.", "values": {"sites": {"C": {"Vzz_1e21_V_per_m2": 4.88, "asymmetry": 0.93, "Vzz_axis": "at 33° to its shortest bond (to F)"}, "F1": {"Vzz_1e21_V_per_m2": 28.3, "asymmetry": 0.02}, "F2": {"Vzz_1e21_V_per_m2": 28.5, "asymmetry": 0.01}}}, "structure": {"cell": {"a": 4.345, "b": 5.9, "c": 6.163, "beta": 117.75}, "sites": [["C", "4e", 0.1196, 0.0299, 0.1107], ["F", "4e", 0.0987, 0.5178, 0.8121], ["F", "4e", 0.4017, 0.1445, 0.1523]], "relaxed_in": "r²SCAN+rVV10", "starting_structure": "a calculated one from the Materials Cloud three-dimensional crystals database, as copied in the data set Massive Atomic Diversity"}, "ground_state": {"method": "r²SCAN+rVV10", "program": "dft", "energy_above_hull_meV_per_atom": 428, "magnetic_order": "none"}, "notes_on_the_results": {"notes": ["By Löwdin's projections, C's p orbital along the axis of Vzz holds 0.61 electrons, and the two across it 0.99 each on average. These counts move charge from anions to cations, so they compare only between sites with like neighbours, and to about 0.03 electron. They can explain a change of tens of percent in a gradient, but no smaller one.", "Where the asymmetry is near 1, Vzz's sign and axis say little.", "The remaining notes are on the crystal's structure and ground state.", "Another structure of this formula, one from the Materials Project in space group P-1, made of separate C₃F₆ molecules, lies 155 meV per atom below the crystal."]}, "run_times": {"this_property": ["r²SCAN+rVV10 single point with electric field gradients (12 atoms, 280 k-points): 3 s on 16 vCPUs (AMD EPYC).", "r²SCAN+rVV10 single point (12 atoms, 280 k-points): 8 s on 16 vCPUs (AMD EPYC).", "Together these used 2.9 vCPU-minutes."]}}